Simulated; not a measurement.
{"property": "adsorption energy", "adsorbate": "N2O", "adsorbate_name": "nitrous oxide", "adsorbate_formula": "N2O", "surface": "bare wurtzite ZnO(10-10)", "series": ["Adsorption of oxidants on bare wurtzite ZnO(10-10), changing the oxidant", "Adsorption of N2O on the bare nonpolar faces of hexagonal semiconductors, changing the compound", "Adsorption of N2O on bare oxides, changing the oxide", "Adsorption of N2O on wurtzite ZnO(10-10), changing how the surface is ended"], "definition": "The energy of the slab with one adsorbate, less those of the relaxed clean slab and the free adsorbate, so that a negative one means binding. It has no zero-point, thermal or spin–orbit term.", "method": "Plane-wave PAW DFT, with a dipole correction and Gaussian smearing of 0.01 eV, extrapolated to none. r²SCAN+rVV10 relaxed the slabs at a cutoff of 570 eV with the Γ point. rev-vdW-DF2, RPBE-D3, HSE06-D3 and ωB97M-V are self-consistent single points on those structures, at 510 eV (570 for ωB97M-V). D3 is the dftd3 library's, with zero damping for RPBE and Becke–Johnson damping for HSE06. The free adsorbate is in a box, at Γ. The DFT code's cutoffs are the middle of a smooth edge, and its single points have its search for lower electronic states. The slab's runs have no spin, and that with the adsorbate was tested for a magnetic state.", "slab": "The slab was cut from the bulk crystal, with 4 bilayers, of which the lowest 2 are held. Its back is bare and relaxed. Its cell has 64 Zn and 64 O, and one adsorbate on one side, which is 0.75 per nm².", "search": "The learned potential PET-MAD with D3 proposed poses from 80 starts and 24 further moves. DFT took a few steps in 10 trials, and went on to relax 4. The search was for the whole molecule, and didn't look for its reactions, whose products may lie much lower. Starts were put in contact, so a barrier may lie between the gas and a structure here.", "known_errors": "Against 25 measured energies of small molecules on bare MgO, TiO₂ and ZnO, r²SCAN+rVV10 passed our check. It missed them by 0.12 eV on average (20% of their mean), always binding too strongly, and changes between like cases by 0.08 eV (23%). The other methods' errors in the energies were 9% in rev-vdW-DF2, 17% in RPBE-D3, 24% in HSE06-D3 and 19% in ωB97M-V. In 76 adsorptions of molecules on silicon and, less often, its oxide and nitride, mostly weak ones, the mean differences from our values corrected to CCSD(T) were 8% (0.05 eV) for r²SCAN+rVV10, 10% for rev-vdW-DF2, 12% for ωB97M-V, 15% for RPBE-D3 and 17% for HSE06-D3. In 70 random cases, two searches that were at least as thorough as this one differed by over 0.05 eV in five (by up to 1.2 eV, or about 50%), and in a sixth only one of them found a minimum with the molecule whole. So a lower structure is missed in a few per cent or more. In 25 cases, 1.3 to 2 times the area moved the energy by 0.02 eV on average (1%), and 0.19 at most. In 27 cases on nine crystalline faces, a slab half as thick again moved it by 0.01 eV on average (1%) and 0.08 at most, but on rutile TiO₂(110) the thickness moved it by up to 0.3 eV (12%).", "adsorption_energy_eV": {"r²SCAN+rVV10": -0.54, "rev-vdW-DF2": -0.41, "RPBE-D3": -0.36, "HSE06-D3": -0.46, "ωB97M-V": -0.46}, "agreement": "The 5 functionals agree on the sign. They span 0.18 eV, or 33% of r²SCAN+rVV10's value.", "log10_of_the_desorption_rate_per_s": {"about": "Only an estimate, which takes the binding energy for the barrier. Its prefactor of 1e16 per second is assumed, and could be off by two or three powers of ten. Each 0.1 eV of error in the energy is about another, and r²SCAN+rVV10 mostly binds too strongly, so the true rate is probably higher, and may lie outside the range. A reaction may come first.", "150 °C": {"r²SCAN+rVV10": 10, "range_over_the_functionals": [10, 12]}, "300 °C": {"r²SCAN+rVV10": 11, "range_over_the_functionals": [11, 13]}}, "in_r²SCAN+rVV10": {"geometry": {"about": "A bond here is a distance within 0.4 Å of the sum of two covalent radii, or 0.3 Å with H.", "binding": "1 of its N is bonded to 1 Zn of the surface.", "bonds_to_the_surface": {"adsorbate N (which had bonds to 1 N) to surface Zn (which had bonds to 3 O)": {"ang": [2.21], "bond_index_ICOBI": [0.12]}}, "height_of_its_lowest_N_over_the_outermost_O_ang": 1.83, "its_most_changed_bonds_free_and_adsorbed_ang": {"N–O": [[1.179, 1.164]], "N–N": [[1.126, 1.128]]}, "largest_move_in_the_slab_but_for_H_ang": {"Zn": 0.2}, "shortest_distance_to_its_periodic_images_ang": 8.47}, "parts_of_the_energy_eV": {"straining_the_slab": 0.07, "straining_the_adsorbate": 0.01, "joining_the_two_in_those_shapes": -0.62}, "rVV10's_term_within_the_whole_eV": -0.15, "bader_charges_e": {"net_on_the_adsorbate's_atoms": 0.02, "at_its_closest_bonds_before_and_after": {"adsorbate N (which had bonds to 1 N)": [0.19, 0.07], "surface Zn (which had bonds to 3 O)": [1.25, 1.3]}}, "dipole_of_the_free_adsorbate_debye": 0.12, "shift_of_the_vacuum_level_on_adsorption_eV": -0.32, "vibrations": {"about": "Harmonic and unscaled. The slab is fixed but for atoms bonded to the adsorbate (unless 6.5 or more times as heavy as their partner), so some modes are partly the slab's. The zero-point change is with all of it fixed. The adsorbed list has only modes with over 12% of their kinetic energy on the adsorbate. Modes against the surface are rough, and those under 100 cm⁻¹ aren't listed.", "free_per_cm": [2343, 1338, 617, 616], "adsorbed_per_cm": [2373, 1384, 613, 584, 171, 136, 108], "change_of_zero_point_energy_on_adsorption_eV": 0.03}, "other_relaxed_structures": [{"binding": "Its O is near enough to the surface's Zn for a long or partial bond.", "closest_bonds": ["adsorbate O (which had bonds to 1 N) to surface Zn (which had bonds to 3 O), 2.30 Å"], "energy_from_the_same_zero_eV": -0.45}], "structure": {"about": "In Å, from the slab's nearest atom, with z along the outward normal.", "cell_ang": [[12.903, 0.0, 0.0], [0.0, 10.392, 0.0], [0.0, 0.0, 26.0]], "adsorbate": ["N -0.01 -0.99 1.98", "N -0.03 -1.98 2.51", "O -0.06 -2.98 3.11"], "nearest_atoms_of_the_slab": ["Zn 0.00 0.00 0.00", "O 0.00 -3.35 0.14", "O -1.60 -0.76 -0.80", "O 1.60 -0.76 -0.80", "O 0.00 1.85 0.15", "Zn -1.61 -2.73 -0.69", "Zn 1.61 -2.73 -0.69", "Zn 0.00 -5.16 -0.21", "Zn -3.22 0.05 -0.21", "Zn 3.22 0.05 -0.21"]}}, "orbital_levels_from_the_vacuum_eV": {"about": "A thin slab's edges differ from a thick crystal's, and may be those of either face. An empty level within 1.2 eV of the vacuum is left out.", "r²SCAN+rVV10": {"clean_slab_over_the_whole_zone": {"highest_filled": -5.9, "lowest_empty": -4.64}, "free_adsorbate": {"highest_filled": -8.64, "lowest_empty": -1.22}, "with_the_adsorbate_on_the_mesh": {"highest_filled": -5.58, "lowest_empty": -4.31, "shares_of_those_on_the_adsorbate": [0.0, 0.01]}}, "HSE06": {"clean_slab_over_the_whole_zone": {"highest_filled": -6.7, "lowest_empty": -4.16}, "free_adsorbate": {"highest_filled": -9.42}, "with_the_adsorbate_on_the_mesh": {"highest_filled": -6.41, "lowest_empty": -3.85, "shares_of_those_on_the_adsorbate": [0.0, 0.01]}}}, "runs_below": "They are those on the slab with its adsorbate, and any that ran out of memory. The references' had like inputs, and are left out with their warnings. The first steps were stopped after six on purpose, which the DFT code can call a failure.", "run_times": ["search for poses with the learned potential PET-MAD-S 1.6.0 and D3 (131 atoms): 1,154 s on 16 vCPUs (AMD EPYC).", "r²SCAN+rVV10 first steps from several poses in the DFT code, 3 runs (131 atoms): 129 to 440 s each on 8 vCPUs (AMD EPYC, Intel Xeon).", "r²SCAN+rVV10 relaxation, 3 runs (131 atoms): 77 to 565 s each on 8 vCPUs (Intel Xeon).", "r²SCAN+rVV10 forces at displaced structures, for vibrations, in the DFT code (131 atoms): 2,155 s on 8 vCPUs (Intel Xeon).", "r²SCAN+rVV10 single point, 2 runs (131 atoms): 146 to 396 s each on 8 vCPUs (AMD EPYC, Intel Xeon).", "rev-vdW-DF2 and RPBE single points (131 atoms): 86 s on 8 vCPUs (Intel Xeon).", "HSE06 single point (131 atoms): 489 s on 8 vCPUs (AMD EPYC).", "ωB97M-V single point (131 atoms): 1,000 s on 8 vCPUs (AMD EPYC)."]}